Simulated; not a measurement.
{"formula": "Pd2Ga", "space_group": "Pnma", "property": "relaxed structure and formation energy", "method": {"name": "r²SCAN", "program": "dft", "known_error": "On alloys and other crystals with few anions or none in our tests, it missed measured formation enthalpies by 0.05 eV per atom and volumes by 1.5% on average. Its competing phases and elements may have used one too. Put on one zero, their energies agreed within 0.13 meV per atom in nine of ten, but about one magnetic run in fifty ended in another state."}, "notes": ["A learned potential took the relaxation's first steps, and DFT finished it. No distortion of lower symmetry was looked for, except any that an order of spins or orbitals brings, so the crystal may be unstable against one.", "The hull is built from a list of measured and predicted phases of these elements, in the same method. Most of those were relaxed by a learned potential and then loosely by DFT, which in a few left the potential's cell as it was.", "In our tests the cohesive energies of 22 transition metals missed by 0.4 eV per atom on average, and a compound carries its elements' errors in proportion.", "The states at the Fermi level are averaged over about 0.1 eV.", "A label such as Pd1 counts that element's sites, in the structure's order."], "values": {"formation_energy_eV_per_atom": -0.645, "energy_above_hull_meV_per_atom": 0, "cohesive_energy_eV_per_atom": 4.32, "band_gap_eV": 0.0, "states_at_fermi_level_per_eV_per_atom": 0.4, "unenhanced_sommerfeld_coefficient_mJ_per_K2_per_mol_of_atoms": 0.94, "density_g_per_cm3": 10.71, "volume_Å3_per_atom": 14.6, "magnetic_order": "none", "dimensions_of_bonding": 3, "is_polar": false, "nearest_neighbours_Å": {"Pd–Ga": 2.55}, "neighbours": {"Pd1": "5 Ga (2 at 2.56, 1 at 2.62 and 2 at 2.85 Å) and 8 Pd at 2.83 to 2.98 Å", "Pd2": "5 Ga (4 at 2.55 and 1 at 3.03 Å) and 8 Pd at 2.83 to 2.98 Å", "Ga": "10 Pd at 2.55 to 3.03 Å"}, "shortest_distances_of_other_pairs_Å": {"Ga–Ga": 3.49}, "lowest_mixture_of_other_formulas": [{"formula": "Pd7Ga3", "space_group": "C2/m", "share_of_atoms": 0.556, "formation_energy_eV_per_atom": -0.591, "structure_is_from": "the Materials Project"}, {"formula": "Pd5Ga3", "space_group": "Pbam", "share_of_atoms": 0.444, "formation_energy_eV_per_atom": -0.634, "structure_is_from": "the Materials Project"}], "energy_above_that_mixture_meV_per_atom": -35}, "measured": ["Measured at 295 K: a = 5.483 Å, b = 4.056 Å and c = 7.786 Å (Kovnir et al., Zeitschrift für Kristallographie - New Crystal Structures 223, 7, 2008; COD 8102983). The relaxed volume is 1.2% larger. In the measured cell, the relaxed fractional coordinates put every atom within 0.04 Å of its measured place.", "The measured enthalpy of formation is −0.667 ± 0.021 eV per atom, by high-temperature direct synthesis calorimetry, taken here to be of the form with space group Pnma (Meschel and Kleppa, Thermochimica Acta, 1997).", "A measured enthalpy of formation is usually for about 298 K, and from the elements in their standard states. It includes zero-point motion and the heat that the compound and its elements take up from 0 K, which a calculated formation energy leaves out.", "Measured: formation enthalpy -193.2 kJ/mol, or -0.6675 eV/atom (powder, direct synthesis calorimetry).", "Measured: formation enthalpy -193 kJ/mol, or -0.667 eV per atom (give or take 0.021, by high-temperature direct synthesis calorimetry).", "Measured: formation enthalpy -193.2 kJ/mol (powder, direct synthesis calorimetry).", "Measured: volume 14.43 Å³/atom (295 K, diffraction).", "Measured: volume 14.54 Å³/atom (diffraction)."], "structure": {"cell": {"a": 5.54, "b": 4.055, "c": 7.798}, "sites": [["Pd", "4c", 0.0411, 0.25, 0.2066], ["Pd", "4c", 0.1633, 0.25, 0.5662], ["Ga", "4c", 0.2063, 0.25, 0.8916]], "relaxed_in": "r²SCAN", "before_relaxation": {"source": "a measured one from the Crystallography Open Database", "space_group": "Pnma", "cell": {"a": 5.483, "b": 4.056, "c": 7.786}, "sites": [["Pd", "4c", 0.0429, 0.25, 0.2106], ["Pd", "4c", 0.1651, 0.25, 0.5666], ["Ga", "4c", 0.2016, 0.25, 0.8932]]}}, "notes_on_the_results": {"notes": ["The formation energy is relative to fcc Pd (ferromagnetic in r²SCAN, unlike the real metal; the moments lower it by about 10 meV per atom) and α-Ga.", "Learned potentials relaxed some other structures of this formula and put them higher, and DFT didn't calculate them, so one may still be lower. The nearest are in space groups Pmma and P6_3/mmc, and are estimated to lie about 55 and 55 meV per atom higher.", "The relaxed crystal is itself among the listed phases, one from the Materials Project, and the Materials Project or the COD lists a sample in its space group.", "No lower state came from starting with parallel spins."]}, "run_times": {"relaxation_and_ground_state": ["r²SCAN single point, 5 runs (12 atoms): from 8 s (200 k-points, light settings) to 19 s (490 k-points) on 4 vCPUs (AMD EPYC), summing to 63 s.", "r²SCAN relaxation, 2 runs (12 atoms, 5 steps): 16 s (210 k-points) and 22 s (490 k-points) on 16 vCPUs (Intel Xeon).", "r²SCAN single point with band energies (12 atoms, 240 k-points, bands at 240 k-points): 17 s on 16 vCPUs (Intel Xeon).", "Together these used 19 vCPU-minutes."]}}